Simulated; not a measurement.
{"material": "amorphous SiO₂/largely crystalline HfO₂ with an oxide layer of 75% Sn and 25% C", "family": "dipole layers between amorphous silica and largely crystalline hafnia", "design": {"dopant": "C", "codopant": "Sn", "share": 75}, "added_cations_1e14_per_cm2": {"C": 1.81, "Sn": 5.44}, "method": "Learned potentials made this structure. NEP89 quenched the two films, and PET-MAD relaxed them, and then, with every mass set to 25 u, melted the middle of the stack at 5000 K, held it at 3200 K for 4.5 ps, cooled it to 1400 K in 9 ps and then to 100 K, and relaxed it. r²SCAN at 500 eV (PAW, Γ point, dipole correction) then relaxed it for up to 12 steps, towards 0.12 eV/Å. Atoms tagged 0 stayed where the potentials put them, and those tagged 2 moved as one body. The undoped stacks' and crystalline oxides' values were calculated beforehand in the DFT code, with the same PAW files. A threshold shift is the vacuum step of a blank, which is the same stack with a layer of HfO₂, less this stack's. In trials with C alone, no chain of bonds joined the silica to the hafnia in 12 of 16 cells. The shift of such a cell is that of two separate faces with the oxide between them, and not of a bonded gate stack. About half of the carbon was free CO₂.", "check_against_measurements": "This method missed its check: for six elements, differences between mean shifts were 0.32 V off, where 0.25 was allowed and predicting no change gives 0.44. That supports a large change's direction, and not its size. The other quantities are unchecked. No measured shift was compared for C. No measured shift was compared for Sn.", "limits": "There is no silicon channel, gate metal or fixed charge, and the layer was put at the interface by hand. The potentials have no explicit long-range electrostatics. PET-MAD's energies favour large dipoles more than r²SCAN's do, so it probably exaggerates differences between layers. The slab's free faces can set its gap. The melt's height is fixed by an assumed volume for each oxide, which the added thickness mostly repeats.", "note": "This is one small glass. Its step scatters from glass to glass by 0.6 to 1.2 V, depending on the layer, so only the mean of many is a prediction. A state's shares are as the DFT code divides it among the atoms, and another division would give other shares.", "zero_of_the_shifts": "The blank only adds HfO₂ to HfO₂, which should shift nothing, yet its vacuum step lies 0.26 ± 0.05 V from that of the stack with no layer, for an unknown cause. So the zero of these shifts is unsure by about that much, and those from the blank were mostly more negative than the measured ones. This layer's mean shift is negative from the blank and positive from the stack with no layer, so the calculation doesn't show which way it moves a threshold.", "threshold_shift_of_all_cells_V": {"mean": -0.036, "standard_error": 0.083, "cells": 109, "mean_from_the_stack_with_no_layer": 0.243}, "r2SCAN": {"vacuum_step_hafnia_less_silica_eV": -0.318, "slab_gap_eV": 2.507, "highest_filled_state_shares": {"O": 0.95, "Si": 0.0, "Hf": 0.05, "C": 0.0, "Sn": 0.01}, "lowest_empty_state_shares": {"O": 0.59, "Si": 0.05, "Hf": 0.01, "C": 0.0, "Sn": 0.35}, "threshold_shift_V": -1.065, "largest_force_left_eV_per_angstrom": 0.405, "dopants": {"C": {"effective_coordination_number": 2.42, "oxygen_bond_angstrom": 1.219, "share_of_its_oxygens_on_Si": 0.2, "share_of_its_oxygens_on_Hf": 0.2}, "Sn": {"effective_coordination_number": 4.77, "oxygen_bond_angstrom": 2.018, "share_of_its_oxygens_on_Si": 0.39, "share_of_its_oxygens_on_Hf": 0.48}}, "Si_O_Si_bridges": 43, "oxygens_on_one_Si": 10, "O_O_bonds": 0}, "structure_from_the_learned_potentials": {"cell_angstrom": [10.5, 10.5, 30.0], "elements": "O O O O O O O O Si O Si O O O Si O Si O O Si O Si O O Si Si Si O O O Si O O O Si O Si O O O Si O O O O O O O O Si Si Si Si O Si O O O O Si O O Si O Si O Si O O O Si Si Hf O O Hf Hf O O O O Hf O O O O O Hf O Hf O O O O Hf O O Hf O Hf O Hf O O O O O O Hf O O O O Hf Hf Hf O Hf O O Hf O O O Hf O Hf O O O Hf Hf O O Hf O Hf O O O Hf O Hf O O O O C Sn C O O Sn O Sn O O O O O Sn O O Sn O O Sn O", "tags": "001010101101101100101000000111100101010101101000101000101111001110101011212122221212212111121121211212122211222212112122112122122122112111121211111111111111111111111111", "positions_angstrom": [[5.346, 7.885, 5.699], [6.791, 5.822, 6.1], [8.255, 9.278, 10.063], [0.037, 2.566, 6.915], [5.748, 1.838, 12.155], [3.437, 4.273, 8.334], [8.888, 5.349, 12.936], [1.665, 0.792, 5.946], [2.427, 8.674, 10.301], [6.395, 9.831, 11.803], [1.586, 2.216, 6.709], [7.799, 5.491, 10.42], [1.852, 10.185, 9.995], [2.336, 8.826, 7.445], [8.366, 0.29, 9.485], [1.836, 3.735, 10.04], [7.77, 0.373, 6.547], [4.191, 5.452, 6.075], [4.882, 10.188, 14.607], [1.474, 7.513, 7.921], [7.636, 0.133, 16.353], [8.383, 5.905, 6.369], [7.542, 0.557, 8.143], [5.347, 9.317, 7.895], [9.937, 8.491, 6.159], [5.214, 8.133, 9.01], [2.143, 9.734, 6.084], [0.595, 6.109, 14.224], [1.845, 8.287, 11.781], [3.98, 8.569, 9.99], [0.486, 0.454, 10.403], [5.153, 6.782, 8.094], [8.458, 3.424, 8.234], [0.581, 4.209, 12.314], [2.932, 2.97, 9.149], [3.268, 0.783, 12.484], [5.375, 6.476, 6.497], [9.42, 7.819, 20.327], [8.534, 5.994, 7.994], [10.351, 9.923, 11.57], [9.028, 3.075, 6.736], [8.032, 0.777, 13.269], [9.884, 4.342, 9.951], [8.937, 9.77, 6.248], [10.136, 8.453, 13.404], [9.098, 7.178, 5.622], [3.725, 9.862, 5.643], [1.899, 6.135, 7.142], [7.833, 1.26, 10.672], [8.52, 4.809, 9.104], [7.161, 8.625, 11.072], [2.922, 4.879, 6.903], [5.168, 9.394, 6.266], [10.449, 7.977, 7.613], [9.156, 10.363, 16.788], [0.84, 8.941, 5.38], [6.308, 7.753, 10.063], [9.951, 0.464, 9.159], [0.403, 1.922, 11.036], [0.482, 3.571, 10.852], [6.382, 10.398, 5.834], [2.355, 1.893, 8.095], [0.235, 8.277, 11.906], [3.914, 2.286, 10.286], [6.989, 0.838, 12.016], [8.192, 1.866, 6.039], [4.147, 2.017, 11.904], [2.261, 3.598, 6.111], [1.713, 7.455, 9.488], [8.988, 4.465, 5.884], [10.311, 4.827, 13.617], [8.588, 6.257, 11.653], [3.983, 2.418, 24.195], [9.473, 9.725, 18.256], [2.694, 4.171, 24.565], [3.566, 2.465, 17.267], [1.317, 4.17, 23.095], [0.195, 9.42, 22.799], [7.975, 5.913, 22.605], [7.969, 9.415, 22.604], [4.441, 6.295, 19.458], [3.98, 9.418, 24.196], [2.253, 3.639, 14.482], [5.448, 5.919, 22.797], [5.134, 7.668, 24.616], [1.384, 3.653, 17.196], [2.721, 9.418, 22.613], [5.547, 0.652, 19.455], [4.411, 9.132, 19.494], [5.546, 4.238, 19.223], [6.893, 5.877, 18.878], [7.939, 7.667, 24.557], [9.358, 0.619, 20.514], [4.433, 2.377, 19.151], [1.316, 7.671, 23.097], [1.663, 5.893, 18.969], [2.688, 0.668, 24.567], [2.774, 9.54, 20.521], [1.874, 7.651, 20.898], [3.985, 5.918, 24.193], [0.668, 7.535, 17.0], [6.568, 4.17, 23.09], [6.859, 0.635, 21.021], [10.38, 7.671, 24.62], [5.136, 4.169, 24.618], [2.691, 7.671, 24.568], [9.635, 5.866, 18.75], [2.095, 1.808, 18.758], [9.228, 9.418, 24.188], [2.725, 5.922, 22.612], [0.198, 2.42, 22.799], [5.444, 9.42, 22.8], [6.868, 4.249, 20.968], [9.23, 2.419, 24.189], [5.781, 7.701, 18.939], [0.335, 0.729, 19.074], [5.131, 0.669, 24.62], [2.957, 2.361, 20.544], [7.938, 0.671, 24.553], [10.378, 0.669, 24.617], [0.454, 7.551, 18.921], [9.88, 2.548, 19.054], [7.941, 4.172, 24.566], [6.853, 7.704, 20.882], [6.561, 0.67, 23.088], [7.972, 2.427, 22.605], [8.19, 9.453, 20.447], [0.2, 5.921, 22.804], [10.382, 4.168, 24.619], [1.496, 0.716, 20.962], [1.315, 0.67, 23.095], [9.23, 5.917, 24.191], [1.57, 4.033, 20.769], [9.371, 4.284, 20.701], [6.564, 7.67, 23.087], [10.14, 1.187, 16.856], [2.89, 5.763, 20.529], [4.073, 0.666, 20.887], [4.885, 0.767, 17.404], [2.723, 2.416, 22.613], [8.252, 5.933, 20.389], [5.445, 2.42, 22.8], [8.308, 2.539, 20.482], [4.108, 4.135, 20.735], [7.693, 7.54, 12.131], [7.662, 5.209, 16.082], [1.43, 9.431, 19.03], [7.966, 6.288, 16.347], [2.978, 0.192, 14.387], [3.387, 3.218, 14.119], [5.6, 8.109, 17.005], [6.871, 9.575, 18.944], [0.361, 4.272, 18.955], [2.186, 8.924, 14.559], [0.762, 2.505, 15.646], [2.376, 1.224, 16.013], [9.981, 3.692, 14.716], [8.292, 7.384, 16.567], [4.606, 4.115, 17.444], [9.779, 9.526, 15.5], [9.755, 10.478, 13.681], [3.686, 3.346, 12.802], [4.206, 2.654, 14.891], [5.794, 9.903, 16.293], [0.775, 1.128, 14.014], [9.976, 7.065, 11.17], [0.675, 7.856, 15.137], [6.873, 2.452, 19.102]]}, "structure_after_r2SCAN": {"cell_angstrom": [10.5, 10.5, 30.0], "elements": "O O O O O O O O Si O Si O O O Si O Si O O Si O Si O O Si Si Si O O O Si O O O Si O Si O O O Si O O O O O O O O Si Si Si Si O Si O O O O Si O O Si O Si O Si O O O Si Si Hf O O Hf Hf O O O O Hf O O O O O Hf O Hf O O O O Hf O O Hf O Hf O Hf O O O O O O Hf O O O O Hf Hf Hf O Hf O O Hf O O O Hf O Hf O O O Hf Hf O O Hf O Hf O O O Hf O Hf O O O O C Sn C O O Sn O Sn O O O O O Sn O O Sn O O Sn O", "tags": "001010101101101100101000000111100101010101101000101000101111001110101011212122221212212111121121211212122211222212112122112122122122112111121211111111111111111111111111", "positions_angstrom": [[5.346, 7.885, 5.699], [6.791, 5.822, 6.1], [8.258, 9.282, 10.063], [0.037, 2.566, 6.915], [5.78, 1.875, 12.13], [3.437, 4.273, 8.334], [8.874, 5.377, 12.939], [1.665, 0.792, 5.946], [2.418, 8.658, 10.31], [6.4, 9.86, 11.79], [1.586, 2.216, 6.709], [7.799, 5.477, 10.421], [1.854, 10.172, 9.993], [2.336, 8.826, 7.445], [8.378, 0.291, 9.482], [1.828, 3.731, 10.024], [7.77, 0.373, 6.547], [4.191, 5.452, 6.075], [4.849, 10.327, 14.583], [1.474, 7.513, 7.921], [7.761, 0.401, 16.287], [8.383, 5.905, 6.369], [7.542, 0.557, 8.143], [5.347, 9.317, 7.895], [9.937, 8.491, 6.159], [5.214, 8.133, 9.01], [2.143, 9.734, 6.084], [0.65, 6.168, 14.116], [1.818, 8.276, 11.778], [3.971, 8.554, 9.983], [0.489, 0.448, 10.398], [5.153, 6.782, 8.094], [8.458, 3.424, 8.234], [0.538, 4.225, 12.272], [2.932, 2.97, 9.149], [3.256, 0.946, 12.505], [5.375, 6.476, 6.497], [9.6, 8.076, 20.282], [8.534, 5.994, 7.994], [10.352, 9.941, 11.572], [9.028, 3.075, 6.736], [8.05, 0.799, 13.248], [9.896, 4.352, 9.911], [8.937, 9.77, 6.248], [10.061, 8.48, 13.399], [9.098, 7.178, 5.622], [3.725, 9.862, 5.643], [1.899, 6.135, 7.142], [7.851, 1.272, 10.655], [8.52, 4.809, 9.104], [7.157, 8.643, 11.074], [2.922, 4.879, 6.903], [5.168, 9.394, 6.266], [10.449, 7.977, 7.613], [9.25, 10.536, 16.777], [0.84, 8.941, 5.38], [6.318, 7.771, 10.05], [9.961, 0.452, 9.145], [0.394, 1.924, 11.009], [0.471, 3.569, 10.827], [6.382, 10.398, 5.834], [2.355, 1.893, 8.095], [0.208, 8.293, 11.92], [3.939, 2.334, 10.279], [7.006, 0.864, 12.004], [8.192, 1.866, 6.039], [4.185, 2.121, 11.906], [2.261, 3.598, 6.111], [1.717, 7.439, 9.482], [8.988, 4.465, 5.884], [10.323, 4.879, 13.581], [8.569, 6.276, 11.652], [4.19, 2.7, 24.102], [9.579, 9.917, 18.246], [2.901, 4.453, 24.472], [3.699, 2.772, 17.188], [1.525, 4.451, 23.002], [0.403, 9.702, 22.706], [8.182, 6.195, 22.512], [8.177, 9.696, 22.511], [4.624, 6.609, 19.416], [4.187, 9.7, 24.103], [2.239, 3.641, 14.276], [5.656, 6.2, 22.704], [5.341, 7.95, 24.523], [1.517, 3.882, 17.078], [2.929, 9.7, 22.52], [5.722, 0.936, 19.358], [4.568, 9.422, 19.339], [5.716, 4.521, 19.141], [7.072, 6.161, 18.775], [8.147, 7.948, 24.464], [9.543, 0.898, 20.432], [4.615, 2.657, 19.059], [1.524, 7.952, 23.004], [1.831, 6.129, 18.895], [2.896, 0.95, 24.474], [2.965, 9.816, 20.42], [2.054, 7.923, 20.784], [4.193, 6.2, 24.1], [0.858, 7.769, 16.971], [6.776, 4.451, 22.997], [7.051, 0.936, 20.913], [10.588, 7.952, 24.527], [5.343, 4.45, 24.525], [2.899, 7.953, 24.476], [9.802, 6.147, 18.657], [2.26, 2.084, 18.671], [9.436, 9.7, 24.095], [2.933, 6.204, 22.519], [0.405, 2.702, 22.706], [5.652, 9.702, 22.707], [7.059, 4.529, 20.869], [9.437, 2.701, 24.096], [5.972, 7.979, 18.844], [0.508, 0.987, 19.006], [5.339, 0.951, 24.527], [3.143, 2.642, 20.455], [8.146, 0.952, 24.46], [10.586, 0.951, 24.524], [0.635, 7.811, 18.898], [10.042, 2.811, 18.935], [8.148, 4.453, 24.473], [7.033, 7.992, 20.767], [6.769, 0.952, 22.995], [8.179, 2.709, 22.512], [8.369, 9.729, 20.353], [0.408, 6.203, 22.711], [10.59, 4.449, 24.526], [1.687, 0.991, 20.862], [1.522, 0.951, 23.002], [9.437, 6.199, 24.098], [1.752, 4.291, 20.682], [9.559, 4.555, 20.582], [6.771, 7.952, 22.994], [10.294, 1.312, 16.81], [3.078, 6.033, 20.445], [4.259, 0.937, 20.788], [5.056, 1.068, 17.299], [2.931, 2.698, 22.52], [8.426, 6.209, 20.295], [5.653, 2.702, 22.707], [8.476, 2.81, 20.383], [4.291, 4.411, 20.652], [7.664, 7.546, 12.129], [7.43, 4.982, 16.063], [1.595, 9.706, 18.942], [8.043, 5.95, 15.936], [2.918, 0.254, 14.367], [3.465, 3.428, 14.081], [5.913, 8.357, 16.881], [7.034, 9.858, 18.861], [0.521, 4.537, 18.879], [2.066, 9.019, 14.462], [0.86, 2.646, 15.612], [2.518, 1.437, 15.937], [10.003, 3.786, 14.719], [8.66, 6.934, 15.775], [4.658, 4.46, 17.434], [9.782, 9.592, 15.522], [9.768, 10.518, 13.708], [3.869, 3.495, 12.782], [4.291, 3.14, 14.966], [5.908, 10.171, 16.205], [0.778, 1.179, 14.02], [9.954, 7.082, 11.168], [0.617, 7.874, 15.114], [7.053, 2.747, 18.992]]}, "run_times": ["melt and quench of 2 cells with the learned potential PET-MAD, 64 runs (168 atoms): 2,251 to 5,944 s each on 4 vCPUs (AMD EPYC, Intel Xeon).", "r²SCAN relaxation, 119 runs (168 atoms): 182 to 920 s each on 16 vCPUs (AMD EPYC, Intel Xeon).", "HSE06 single point, 4 runs (168 atoms): 528 to 928 s each on 16 vCPUs (AMD EPYC, Intel Xeon)."]}